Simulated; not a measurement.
{"conductor": "W (bcc)", "boundary": "Σ3 (111)[1-10] symmetric tilt boundary", "disorientation_deg": 60.0, "guest": "Ti", "series": ["The resistance that guests add to the Σ3 (111)[1-10] symmetric tilt boundary of W (bcc)", "The resistance that Ti adds to conductors' grain boundaries"], "method": "Landauer transmission at zero bias between two semi-infinite perfect crystals, from plane-wave PAW DFT in our DFT code, in r²SCAN, PBEsol, LAK (the meta-GGA of Lebeda, Aschebrock and Kümmel) and PBEsol+SOC (with spin–orbit coupling), all on one structure. The junction's potential comes from a slab of 53 atoms, with about 15 Å or more of each crystal, k-points that span 38 Å or more, a Gaussian smearing of 0.1 eV and no search for lower electronic states. Each crystal's potential comes from a bulk run of its own. The plane waves fade out smoothly around 360 eV in r²SCAN, 330 eV in PBEsol, 570 eV in LAK and 330 eV in PBEsol+SOC. The conductance per area, G, is averaged over the electrons' energies at 300 K, with the atoms at rest, and is summed over 1,679 inequivalent k-points in r²SCAN, which the program refined. With G₁ and G₂ the perfect crystals' ballistic conductances, the specific resistance is 1/G − (1/G₁ + 1/G₂)/2, a formula that takes the arriving electrons' directions to be randomised. 1 fΩ m² is 10⁻¹⁵ Ω m². Those sizes and methods are of the cell with 5.75 guests per nm². The clean boundary has the same cutoffs, in its own repeat.", "structure_found_by": "The clean boundary is flat, ordered and at 0 K. 3,312 trials on interatomic potentials, ranked by the learned potential PET-MAD, proposed its forms. r²SCAN relaxed the best in a periodic bicrystal, whose boundaries are about 14 Å apart, and this is the lowest that ended soundly, or the simplest that ties with it. It was then set between two perfect crystals at r²SCAN's lattice, which were held at the offset of that bicrystal's grains, and r²SCAN relaxed the 20 Å between them again, in a slab with about 7 Å or more of each. At 1.44 guests per nm², a learned potential proposed the guest's sites, r²SCAN relaxed 6 of them, and the lowest sound one was taken. Each denser cell starts from that site in a smaller repeat, with no new search, so it needn't be the lowest form at its coverage, and whether it would form wasn't calculated. Every cell was relaxed as a bicrystal with guests at one of its two boundaries, whose grains could part and slide, and then between perfect crystals as the clean one was. The guests are an ordered array, and not a random one. The dilute guest had no moment over 0.1 μB, so no cell has spin.", "tests": "On 15 ordered grain boundaries in 11 conductors, 25 Å of each crystal in the slab changed the resistance by at most 0.5%. Relaxing a region about 10 Å thicker around each of those boundaries changed its resistance by at most 2%. As a second code, SIESTA with TBtrans repeated 200 of our smaller ordered boundaries in PBEsol, on the same structures and by the same formula. Of those, 95 had a guest, and 183 were drawn at random. It gave no result on 2 more. Our DFT code's whole resistance differed from SIESTA's by a median 1.3%, and by at most 20%. In seven null tests, in which the guest was the host's own atom in a shaken supercell, the resistance came within 1.5% of the clean boundary's, and our margin for a real change is twice that. Without the refined run, what the guests add in the main method moved by a median 0.2% of the clean boundary's resistance, and by at most 3%, in 51 cells of 19 cases. A null test at copper's coherent twin was then 3.6% off, so without that run the margin is 7% at a boundary that reflects under a tenth.", "lab_check": "We found no usable measurement of what a known amount of an impurity adds to a boundary's resistance. On elemental metals' clean boundaries this method missed its lab check, as in earlier studies, since real polycrystals resisted up to several times as much.", "the_dilute_site": {"about": "In r²SCAN, PBEsol and RPBE, on r²SCAN's structures, scaled to each method's lattice, at a fixed length and at 0 K. A negative energy favours the boundary over the guest's lowest site in the bulk. In 20 tests, twice the area moved such an energy by about 0.04 eV on average (3 to 6% of the mean size), and by 0.2 eV at most. The lab check above isn't of these energies.", "sort": "in place of W", "distance_from_the_boundary's_plane_A": 0.0, "segregation_energy_eV": {"r²SCAN": 0.07, "PBEsol": 0.21, "RPBE": 0.1}}, "by_coverage": [{"guests_per_nm2": 1.44, "guests'_spacing_along_their_rows_and_between_those_A": [9.0, 7.7], "doubts": ["Some of these results are doubtful; see the notes after them."], "results": {"r²SCAN": {"specific_resistance_fOhm_m2": 1.41, "conductance_per_fOhm_m2": 0.3866, "perfect_crystal's_ballistic_conductance_per_fOhm_m2": 0.847, "percent_of_channels_reflected": 54.4, "program's_estimate_of_the_k_sum's_error_in_the_conductance_percent": 0.9}, "PBEsol": {"specific_resistance_fOhm_m2": 1.32, "conductance_per_fOhm_m2": 0.4171, "perfect_crystal's_ballistic_conductance_per_fOhm_m2": 0.928, "percent_of_channels_reflected": 55.1, "program's_estimate_of_the_k_sum's_error_in_the_conductance_percent": 0.9}, "LAK": {"specific_resistance_fOhm_m2": 1.63, "conductance_per_fOhm_m2": 0.3352, "perfect_crystal's_ballistic_conductance_per_fOhm_m2": 0.737, "percent_of_channels_reflected": 54.5, "program's_estimate_of_the_k_sum's_error_in_the_conductance_percent": 0.8}, "PBEsol+SOC": {"specific_resistance_fOhm_m2": 1.47, "conductance_per_fOhm_m2": 0.366, "perfect_crystal's_ballistic_conductance_per_fOhm_m2": 0.79, "percent_of_channels_reflected": 53.7, "program's_estimate_of_the_k_sum's_error_in_the_conductance_percent": 1.0}}, "clean_boundary's_specific_resistance_fOhm_m2": {"r²SCAN": 1.47, "PBEsol": 1.41, "LAK": 1.67, "PBEsol+SOC": 1.44}, "added_resistance_fOhm_m2": {"r²SCAN": -0.06, "PBEsol": -0.09, "LAK": -0.05, "PBEsol+SOC": 0.02}, "added_as_percent_of_the_clean": {"r²SCAN": -4, "PBEsol": -6, "LAK": -3, "PBEsol+SOC": 2}, "agreement": "The change is within our margin of 3% in some of the methods.", "in_r²SCAN": {"guest's_neighbours_within_1.25_times_its_shortest_bonds_A": {"W": [2.9, 2.9, 2.9, 2.9, 2.9, 2.9, 2.9, 2.9, 3.27, 3.27, 3.27, 3.27, 3.27, 3.27]}, "widening_over_the_clean_boundary_A": 0.02, "grains'_slide_from_the_start_A": 0.0, "largest_change_in_a_distance_under_3.5_A_from_the_start_A": 0.01, "guest's_Bader_charge_e": 1.37}, "notes_on_the_results": {"doubts": ["The methods differ by more than twofold on what the guest adds, so its size is unsettled.", "In r²SCAN and PBEsol and LAK and PBEsol+SOC this cell or the clean one lacks the second, refined self-consistent run, so their difference is less sure."]}}, {"guests_per_nm2": 2.87, "guests'_spacing_along_their_rows_and_between_those_A": [4.5, 7.8], "doubts": ["Some of these results are doubtful; see the notes after them."], "results": {"r²SCAN": {"specific_resistance_fOhm_m2": 1.45, "conductance_per_fOhm_m2": 0.3792, "perfect_crystal's_ballistic_conductance_per_fOhm_m2": 0.845, "percent_of_channels_reflected": 55.1, "program's_estimate_of_the_k_sum's_error_in_the_conductance_percent": 0.7}, "PBEsol": {"specific_resistance_fOhm_m2": 1.37, "conductance_per_fOhm_m2": 0.4082, "perfect_crystal's_ballistic_conductance_per_fOhm_m2": 0.931, "percent_of_channels_reflected": 56.1, "program's_estimate_of_the_k_sum's_error_in_the_conductance_percent": 1.0}, "LAK": {"specific_resistance_fOhm_m2": 1.68, "conductance_per_fOhm_m2": 0.3293, "perfect_crystal's_ballistic_conductance_per_fOhm_m2": 0.737, "percent_of_channels_reflected": 55.3, "program's_estimate_of_the_k_sum's_error_in_the_conductance_percent": 0.7}, "PBEsol+SOC": {"specific_resistance_fOhm_m2": 1.59, "conductance_per_fOhm_m2": 0.3505, "perfect_crystal's_ballistic_conductance_per_fOhm_m2": 0.792, "percent_of_channels_reflected": 55.8, "program's_estimate_of_the_k_sum's_error_in_the_conductance_percent": 0.8}}, "clean_boundary's_specific_resistance_fOhm_m2": {"r²SCAN": 1.47, "PBEsol": 1.41, "LAK": 1.67, "PBEsol+SOC": 1.44}, "added_resistance_fOhm_m2": {"r²SCAN": -0.02, "PBEsol": -0.04, "LAK": 0.0, "PBEsol+SOC": 0.15}, "added_as_percent_of_the_clean": {"r²SCAN": -1, "PBEsol": -3, "LAK": 0, "PBEsol+SOC": 10}, "agreement": "The change is within our margin of 3% in some of the methods.", "in_r²SCAN": {"guest's_neighbours_within_1.25_times_its_shortest_bonds_A": {"W": [2.88, 2.89, 2.89, 2.9, 2.9, 2.9, 2.91, 2.91, 3.26, 3.27, 3.27, 3.27, 3.29, 3.29]}, "widening_over_the_clean_boundary_A": 0.01, "grains'_slide_from_the_start_A": 0.01, "largest_change_in_a_distance_under_3.5_A_from_the_start_A": 0.05, "guest's_Bader_charge_e": 1.37}, "notes_on_the_results": {"doubts": ["The methods differ by more than twofold on what the guest adds, so its size is unsettled.", "In r²SCAN and PBEsol and LAK and PBEsol+SOC this cell or the clean one lacks the second, refined self-consistent run, so their difference is less sure."]}}, {"guests_per_nm2": 5.75, "guests'_spacing_along_their_rows_and_between_those_A": [4.5, 3.9], "doubts": ["Some of these results are doubtful; see the notes after them."], "results": {"r²SCAN": {"specific_resistance_fOhm_m2": 1.6, "conductance_per_fOhm_m2": 0.359, "perfect_crystal's_ballistic_conductance_per_fOhm_m2": 0.845, "percent_of_channels_reflected": 57.5, "program's_estimate_of_the_k_sum's_error_in_the_conductance_percent": 0.7}, "PBEsol": {"specific_resistance_fOhm_m2": 1.55, "conductance_per_fOhm_m2": 0.3811, "perfect_crystal's_ballistic_conductance_per_fOhm_m2": 0.931, "percent_of_channels_reflected": 59.1, "program's_estimate_of_the_k_sum's_error_in_the_conductance_percent": 0.8}, "LAK": {"specific_resistance_fOhm_m2": 1.81, "conductance_per_fOhm_m2": 0.3158, "perfect_crystal's_ballistic_conductance_per_fOhm_m2": 0.738, "percent_of_channels_reflected": 57.2, "program's_estimate_of_the_k_sum's_error_in_the_conductance_percent": 0.9}, "PBEsol+SOC": {"specific_resistance_fOhm_m2": 1.96, "conductance_per_fOhm_m2": 0.3101, "perfect_crystal's_ballistic_conductance_per_fOhm_m2": 0.793, "percent_of_channels_reflected": 60.9, "program's_estimate_of_the_k_sum's_error_in_the_conductance_percent": 0.9}}, "clean_boundary's_specific_resistance_fOhm_m2": {"r²SCAN": 1.47, "PBEsol": 1.41, "LAK": 1.67, "PBEsol+SOC": 1.44}, "added_resistance_fOhm_m2": {"r²SCAN": 0.13, "PBEsol": 0.14, "LAK": 0.14, "PBEsol+SOC": 0.52}, "added_as_percent_of_the_clean": {"r²SCAN": 9, "PBEsol": 10, "LAK": 8, "PBEsol+SOC": 36}, "agreement": "All 4 methods with a value have it raise the resistance, by 8% to 36%.", "in_r²SCAN": {"guest's_neighbours_within_1.25_times_its_shortest_bonds_A": {"W": [2.87, 2.87, 2.87, 2.87, 2.88, 2.88, 2.93, 2.93, 3.27, 3.27, 3.27, 3.27, 3.27, 3.27]}, "widening_over_the_clean_boundary_A": 0.0, "grains'_slide_from_the_start_A": 0.01, "largest_change_in_a_distance_under_3.5_A_from_the_start_A": 0.05, "guest's_Bader_charge_e": 1.37}, "notes_on_the_results": {"doubts": ["The methods differ by more than twofold on what the guest adds, so its size is unsettled.", "In r²SCAN and PBEsol and LAK and PBEsol+SOC this cell or the clean one lacks the second, refined self-consistent run, so their difference is less sure."]}}], "the_boundary": {"about": "In r²SCAN, for the clean boundary in the periodic bicrystal. A bond joins atoms within 3.83 Å. An atom is disturbed if its neighbours lie, as a root mean square, over a tenth of the shortest bond from their places in either grain.", "lattice_constants_A": [3.169, 3.169, 3.169], "energy_J_m2": 2.584, "excess_volume_A3_per_A2": 0.36, "repeat's_area_A2": 17.4, "the_boundary's_plane_is": "a mirror", "disturbed_atoms_per_nm2": 28.7, "net_bonds_missing_per_nm2": 23.0, "shortest_distances_A": {"bicrystal": {"W–W": 2.49}, "bulk": {"W–W": 2.74}}}, "structure_at_5.75_guests_per_nm2": {"guest's_place_among_the_atoms_between_counted_from_0": 10, "repeat_in_the_plane_A": [[4.4816, 0.0, 0.0], [2.2408, 3.8812, 0.0]], "lower_crystal": {"fills_the_heights_below_A": 4.29, "vectors_A": [[2.2408, -3.8812, 0.0], [4.4816, 0.0, 0.0], [2.2408, -1.2937, 0.9148]], "atoms_A": [["W", 2.234, 1.293, 7.492]]}, "atoms_between_A": [["W", 2.234, 1.293, 4.751], ["W", 4.474, -0.001, 5.661], ["W", 4.474, 2.586, 6.574], ["W", 2.233, 1.292, 7.484], ["W", 4.474, -0.002, 8.414], ["W", 4.474, 2.586, 9.328], ["W", 2.233, 1.292, 10.217], ["W", 4.474, -0.002, 11.161], ["W", 4.474, 2.585, 12.093], ["W", 2.232, 1.292, 12.837], ["Ti", 4.47, -0.003, 14.09], ["W", 2.225, 1.291, 15.342], ["W", 4.466, 2.584, 16.087], ["W", 4.466, -0.003, 17.019], ["W", 2.225, 1.291, 17.962], ["W", 4.466, 2.585, 18.852], ["W", 4.466, -0.003, 19.765], ["W", 2.225, 1.291, 20.695], ["W", 4.466, 2.585, 21.605], ["W", 4.466, -0.002, 22.518], ["W", 2.225, 1.292, 23.429]], "upper_crystal": {"fills_the_heights_above_A": 23.889, "vectors_A": [[-2.2408, 3.8812, 0.0], [-4.4816, 0.0, 0.0], [-2.2408, 1.2937, 0.9148]], "atoms_A": [["W", 2.225, 1.292, 20.687]]}}, "notes_on_the_results": {"doubts": ["In r²SCAN the guest hardly binds to this boundary, if at all, so it wouldn't gather there. Its site lies 0.0 Å from the plane."]}, "run_times": ["r²SCAN relaxation between two leads, in our DFT code, 2 runs (37 atoms): 25 to 62 s each on 16 vCPUs (AMD EPYC).", "r²SCAN relaxation of a bicrystal and its third vector, in our DFT code, 2 runs (120 atoms): 61 to 182 s each on 32 vCPUs (AMD EPYC 9755, Intel Xeon).", "r²SCAN relaxation between two leads, in our DFT code, 2 runs (74 to 148 atoms): 164 to 284 s each on 32 vCPUs (AMD EPYC, Intel Xeon).", "r²SCAN transmission in our DFT code, 2 runs (106 to 212 atoms): 7,889 to 11,883 s each on 32 vCPUs (Intel Xeon).", "PBEsol transmission in our DFT code, 2 runs (106 to 212 atoms): 1,176 to 3,978 s each on 32 vCPUs (AMD EPYC).", "LAK transmission in our DFT code, 2 runs (106 to 212 atoms): 2,089 to 21,899 s each on 32 vCPUs (AMD EPYC).", "PBEsol+SOC transmission in our DFT code, 2 runs (106 to 212 atoms): 780 to 2,212 s each on one H100.", "r²SCAN transmission in our DFT code, 2 runs (53 atoms): 416 to 2,733 s each on 16 vCPUs (Intel Xeon).", "PBEsol transmission in our DFT code, 2 runs (53 atoms): 243 to 1,240 s each on 16 vCPUs (AMD EPYC 9755, Intel Xeon).", "LAK transmission in our DFT code, 2 runs (53 atoms): 334 to 1,445 s each on 16 vCPUs (AMD EPYC, Intel Xeon).", "PBEsol+SOC transmission in our DFT code, 2 runs (53 atoms): 1,162 to 3,897 s each on 32 vCPUs (Intel Xeon).", "r²SCAN relaxation of a bicrystal and its third vector, in our DFT code, 4 runs (30 to 60 atoms): 9 to 217 s each on 16 vCPUs (AMD EPYC, Intel Xeon)."]}